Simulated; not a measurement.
{"formula": "InNbO4", "space_group": "P2/c", "property": "point defect", "of": {"defect": "Cl on O's site", "site": ["O", "4g", 0.2403, 0.1188, 0.5985]}, "method": {"name": "r²SCAN supercell at one k-point, searched from several starting structures in PBEsol, relaxed in VASP, given its energies by single points in our DFT code, corrected for its size, and set against HSE06's band edges, with VASP's changes of energy in a larger supercell of 240 atoms", "program": "VASP 6.6.1 for the supercells' structures, with our DFT code for their energies, our DFT code for the band edges and the permittivity, and pydefect 0.10.1 for the correction", "known_error": "Twenty donors' levels were 0.15 eV from measured ones on average, but the seven deeper than 0.1 eV were 0.4 off and the worst 1.4; formation energies were 0.5 eV off for Schottky and Frenkel pairs, nearly all in halides, and a like calculation of neutral oxygen vacancies was 0.8 eV off; those tests had no larger supercell. All those tests but the oxygen vacancies' had VASP's energies for the supercells, and not our DFT code's. The cells weren't relaxed again in our DFT code, which would usually change the energies only slightly. A capture's relaxation and emission peak are more sensitive to that."}, "notes": ["The remaining notes are on the crystal's structure and ground state.", "In a wide-gap oxide of Ti, V, Nb, Ta, Mo or W, the gap in r²SCAN is typically 0 to 15% below the measured edge of absorption, by our tests."], "caution": "Some of these results are doubtful; see the notes after them.", "structure": {"cell": {"a": 4.858, "b": 5.798, "c": 5.153, "beta": 91.02}, "sites": [["In", "2e", 0, 0.1811, 0.25], ["Nb", "2f", 0.5, 0.6782, 0.25], ["O", "4g", 0.2403, 0.1188, 0.5985], ["O", "4g", 0.2851, 0.3974, 0.0615]], "relaxed_in": "r²SCAN", "starting_structure": "a measured one from the Crystallography Open Database"}, "values": {"host_band_gap_eV": 4.8, "stable_charges": [1, 0, -1], "transition_levels": [{"charges": "+1/0", "above_valence_band_eV": 4.01, "below_conduction_band_eV": 0.79, "kind": "electron localised at the defect"}, {"charges": "0/-1", "above_valence_band_eV": null, "below_conduction_band_eV": null}], "formation_energy_with_fermi_level_at_valence_band_top_eV": {"+1": -1.64, "0": 2.38, "-1": 6.94}, "formation_energy_with_fermi_level_in_mid_gap_eV": 0.77, "growth_for_these_energies": {"favours_the_defect": "most", "chemical_potentials_from_elements_at_0_K_eV": {"Cl": -1.8, "O": -3.16}, "in_equilibrium_with": ["solid Nb₂O₅ from the Materials Project", "solid In₂Cl₃ (structure by analogy)"]}, "unpaired_electrons": {"+1": 0, "0": 1, "-1": 0}, "capture_of_a_carrier": {"charge_before": 0, "captures": "hole", "zero_phonon_line_eV": 4.01, "relaxation_energy_eV": 0.84, "mean_phonon_energy_meV": 73, "huang_rhys_factor": 11.6, "classical_barrier_to_nonradiative_capture_eV": 3.0, "emission_peak_if_radiative_eV": 3.17, "emission_width_at_300_K_eV": 0.62}}, "ground_state": {"method": "r²SCAN", "program": "our DFT code", "energy_above_hull_meV_per_atom": 0, "magnetic_order": "none"}, "notes_on_the_results": {"notes": ["Charges from +1 to −1 were calculated, in a supercell of 96 atoms whose images lie 11.3 Å apart. There, at one mean-value k-point, away from Γ, VASP relaxed 23 defect structures with PBEsol, and then, with r²SCAN, the best at each charge that the defect held. A relaxation stops, often at its first step in the second functional, once it is predicted to gain under 4 meV more in the first or 8 meV in the second, and that gain is counted. One that runs out of steps may have up to 50 meV left. The size correction (after Kumagai and Oba) uses a static permittivity of 16 to 26 by axis. Each of two sites of O had its own search through the charges. The numbers here are for the site O1, on which the defect costs least in r²SCAN, to within 0.05 eV, at a charge of 0.", "Aligned by the mean electrostatic potential, HSE06's valence-band top lies 0.73 eV below r²SCAN's, and its conduction-band bottom 0.35 eV above r²SCAN's, whose gap is 3.73 eV with the supercell's settings. Unless it is said below, a deep level stays put while those edges move, so its depth changes by that edge's shift.", "The formation energies and levels are from single points in our DFT code with r²SCAN, at the same k-point, on the structures that VASP relaxed: the perfect cell's and the defect's at charges of +1, 0 and −1, and also as the trapped electron distorts it. The elements' energies are our DFT code's too, as the chemical potentials are. The structures, the spins, the orbitals that decide which states count, the changes in the larger supercell and the relaxation that follows a capture are VASP's. So are r²SCAN's own gap and band edges above, and the energy by which the perfect crystal traps a carrier, which therefore compares only roughly with the energies here. Any other structure's energy is VASP's, plus the two codes' difference at the nearest of those charges.", "With r²SCAN, VASP also relaxed the states that are stable or nearly so in a larger supercell, of 240 atoms whose images lie 15.5 Å apart, and corrected them likewise. That changed their energies by −0.02 eV at +1, −0.05 eV at 0, −0.07 eV at 0 with the electron trapped and +0.02 eV at −1. The results include those changes, while the structures, the relaxation that follows a capture and any other state's energy are the first cell's. Counting from the valence-band top, the first cell alone gave (+1/0) at 4.07 eV; (0/−1) unsettled at 4.47 eV.", "At the level (+1/0) the electron is localised on a single Nb (one with 1 Cl and 5 O neighbours). Its energy is taken from the orbital that it fills, in the distorted cell with that orbital empty, since r²SCAN would spread it out, and moves with the conduction-band bottom from r²SCAN to HSE06. The level (0/−1) isn't settled, since if the localised electron comes out too deep, it comes out too near the conduction band. The crossing (+1/−1) doesn't depend on that, and lies 4.29 eV above the valence-band top.", "At a charge of +1, it has 1 Nb at 2.42 Å, 2 In at 2.44 to 2.49 Å and 6 O at 2.85 to 2.94 Å, where O had 1 Nb at 1.88 Å, 2 In at 2.16 to 2.24 Å and 6 O at 2.88 to 3.06 Å. At a charge of −1, it has 2 In at 2.44 to 2.48 Å, 2 Nb at 2.45 to 3.16 Å and 7 O at 2.85 to 2.96 Å, where O had 1 Nb at 1.88 Å, 2 In at 2.16 to 2.24 Å and 7 O at 2.82 to 3.06 Å. At a charge of 0 the defect has the localised electron. 73% of its orbital is on one Nb. The Nb's 5 bonds to O, of 1.89 to 2.12 Å, lengthen by between 0.01 and 0.13 Å, and its bond to Cl, of 2.42 Å, shortens by 0.02 Å.", "At a charge of 0 the defect can capture a hole from the valence-band top, which frees 4.01 eV. The atoms then move, by 1.9 amu^½ Å in mass-weighted distance, and give 0.84 eV to phonons, so the emission peaks at 3.17 eV. Of that relaxation, 0.29 eV is the correction for the cell's size, mostly for the ions' polarisation beyond it. The motion and its forces are only those within the cell. By the forces that set off that motion, the phonons' mean energy is 73 meV, and so the Huang–Rhys factor is 12. That makes the band 0.58 eV wide at half its height in the cold, and 0.62 eV at 300 K. The two states' parabolas cross 3.0 eV up, which is the classical barrier to capture without light. Any error in HSE06's gap passes into these energies. Stiff modes rule the phonons' mean energy, so the Huang–Rhys factor is a lower bound. The hole is taken from its band's edge, though by this method it first traps itself in this crystal, by 0.57 eV, which would lower the zero-phonon line by as much. In our tests in GaN, this method's emission peaks were 0.15 to 0.9 eV too low.", "The levels on the other site are only for information, and are from r²SCAN's energies in the first supercell, counted from HSE06's valence-band top. On O2 it costs 0.02 eV less in mid-gap, and has (+1/0) at 4.21 eV.", "By this method an electron also traps itself in the perfect crystal, by 0.21 eV, so no more than the rest of its depth binds it to the defect.", "These numbers aren't settled, and are only for information. Counted from the valence-band top, the runs put the level (0/−1) at 4.56 eV.", "Cl₂ and O₂ are taken as no richer than at 1000 K and 1 bar, and all else is at 0 K. With the Fermi level less than 1.64 eV above the valence-band top its energy is below zero, so it would form until it had pushed the Fermi level back. The supercell's shape and volume were held, and the strain around this Cl reaches its images, so the formation energies may be too high or too low.", "The charge 0 is stable by only 0.27 eV, which is within this method's error, so it may not be stable at all. Only the nearest neighbours are listed, so longer bonds may be left out. An element's sites are numbered in the order in which the structure lists them. In such a compound of Nb, HSE06's gap may be too wide as well as too narrow, and the levels' depths err with it. The edges' error also passes into the formation energies of charged states, and of those with a shallow or localised carrier."]}, "run_times": {"this_property": ["Our DFT code, r²SCAN single point, 6 runs: from 4 s (12 atoms, 72 k-points) to 2.3 min (96 atoms, 1 k-point, spin-polarised) on 4 vCPUs, summing to 6.5 min.", "Our DFT code, HSE06 single point with band energies (12 atoms, 36 k-points, bands at 12 k-points): 70 s on 16 vCPUs (AMD EPYC).", "Our DFT code, r²SCAN single point with band energies, 2 runs (12 atoms, 128 k-points): 10 s (bands at 4 k-points) and 17 s (bands at 18 k-points) on 4 vCPUs.", "Our DFT code, r²SCAN DFPT Γ-point phonons, permittivity and Born charges with their ground state (12 atoms, 72 k-points, further k-points of its own for the field's response): 79 s on 4 vCPUs (Intel Xeon Platinum 8375C).", "pydefect, finite-size charge corrections, 37 runs: 2 to 4 s each on 4 vCPUs, summing to 1.7 min.", "Its runs, timed or not, include those on the perfect crystal, and any on an element, but not those behind its hull of competing phases."]}}